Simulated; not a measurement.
{"formula": "FeRuIrSi", "space_group": "F-43m", "property": "optical response and colour of a metal", "method": {"name": "r²SCAN", "program": "dft", "known_error": "In our tests on 21 metals, its reflectance near 633 nm missed the measured one by 4 percentage points in the median, but by 19 to 28 in copper, TiN and AuAl₂, and in an earlier test by 38 in VN."}, "notes": ["The spectrum is that of independent particles, without local fields or spin–orbit coupling. The free electrons' damping isn't calculated, but taken as 0.1 eV. The transitions between bands are smeared by 0.1 eV, and their lifetimes, which would smooth peaks and dips, are left out.", "A reflectance is a flat surface's at normal incidence, and the colour is that of its mirror reflection in daylight. They and ε are means over polarisations. The film is free-standing and has that mean ε, and the sunlight is AM1.5G. The sphere is far smaller than the wavelength, and a value for a range is a mean over photon energy.", "These are the figures of the magnetic order that is given, and can change much with that order. The plasma energy and colour can be far off if the moments are false.", "The lowest plasmon is taken as the first energy at which ε₁ rises through zero with an ε₂ under 2, or under 5 if that zero is sharp. The strongest peak of energy loss can lie far higher. Over 8 eV ε₁ often grazes zero, so the plasmon can be many eV wide, and another zero could have counted. Its energy hasn't been tested against measurement.", "The remaining notes are on the crystal's structure and ground state.", "r²SCAN puts the magnetic metals Cr, Fe and Co too low in energy beside many of their compounds, so one that has been made can seem unstable, most of all where that element is among its competing phases.", "The magnetic orders were compared without spin–orbit coupling, which is strong on Ru, and can change which is lowest.", "r²SCAN can give a metal moments that are too large, or that the real one lacks, and can choose the wrong order."], "structure": {"cell": {"a": 5.911}, "sites": [["Fe", "4a", 0, 0, 0], ["Ru", "4c", 0.25, 0.25, 0.25], ["Ir", "4d", 0.75, 0.75, 0.75], ["Si", "4b", 0.5, 0.5, 0.5]], "relaxed_in": "r²SCAN", "starting_structure": "a calculated one from the Alexandria database"}, "values": {"unscreened_plasma_energy_of_free_electrons_eV": 4.17, "lowest_plasmon_eV": 20.43, "interband_onset_eV": null, "reflectance_percent": {"450 nm": 53, "550 nm": 54, "633 nm": 51, "650 nm": 50}, "permittivity_at_633_nm": {"ε1": 19, "ε2": 21}, "interband_ε2": {"0.5 eV": 8.8, "0.75 eV": 11, "1 eV": 15, "1.25 eV": 15, "1.5 eV": 17, "2 eV": 22, "3 eV": 26, "5 eV": 11}, "colour_CIELAB": {"L*": 78, "a*": -2, "b*": 0, "C*": 2}, "sunlight_absorbed_by_an_opaque_piece_percent": 50, "daylight_through_a_10_nm_film_percent": 16, "absorption_of_a_small_sphere_in_water_um2_per_um3": {"400 to 700 nm": 7.9, "700 to 1350 nm": 4.0}, "mean_interband_ε2_from_800_to_2500_nm": 14}, "ground_state": {"method": "r²SCAN", "program": "dft", "energy_above_hull_meV_per_atom": 28, "magnetic_order": "ferromagnetic"}, "notes_on_the_results": {"notes": ["The mean ε₁ first rises through zero at 0.73 eV, but with an ε₂ of 15 that is too damped to count as a plasmon. The lowest zero that is sharp, or has little loss, is the plasmon at 20.43 eV.", "Up to 8 eV, the mean ε₂ of the transitions between bands has local peaks of 28 at 2.3 eV and 26 at 2.9 eV. It is already over 1 at 0.3 eV, the lowest energy that is looked at, so no onset is given. A clear window, in which it stays under 1 just above the plasmon, is looked for only where the plasmon lies under 5 eV.", "Between 0.5 and 5 eV, a small sphere of it in water absorbs with its most prominent peak at 0.71 eV, where its cross-section for each volume is 5.0 μm² per μm³ and ε is −2.4 + 15i. By 5 eV that cross-section has risen further, to 48. The sphere's plasmon needs ε₁ near −3.5 and a small ε₂."]}, "run_times": {"this_property": ["r²SCAN single point with independent-particle optics (4 atoms, 16×16×16 k-mesh, 63 bands, k·p interpolation between the k-points, spin-polarised): 70 s on 4 vCPUs (AMD EPYC)."]}}